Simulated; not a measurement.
{"series": "on hydroxylated monoclinic HfO₂(-111), with 2.3 terminal OH and 2.3 bridging OH per nm²: ZrL₄ binds at O–H and loses L as HL", "what_changes": "the ligand L", "about": "These values are gathered from the members' own records, and the series may have further members that aren't given here. A pair of members is compared in the methods that have both. The methods disagree on it if two put it in opposite orders, each by more than any stated margin, and it's otherwise too close to tell if one is within that margin. Signs are counted likewise. A percentage is null where the mean size is within the margin. Agreement between methods doesn't show that they're right.", "quantities": [{"quantity": "the adsorption energy, in eV", "methods_and_checks": ["Plane-wave PAW DFT on slabs in VASP 6.6.1, with no zero-point terms. A learned potential proposed the structures, r²SCAN+rVV10 converged them, and any other method is a single point on those. This sort of step missed our check against measurements. Against 4 measured apparent activation energies, of silanes with silica's OH and of water with Al–CH₃, with zero-point terms added, r²SCAN+rVV10 was off by 0.27 eV on average (31% of their mean size), and too low in 2. On the same structures the error was 0.26 eV (30%) in HSE06-D3(BJ), 0.28 eV (33%) in rev-vdW-DF2, 0.48 eV (56%) in RPBE. Of 5 differences over 0.3 eV between those cases, r²SCAN+rVV10 had the right sign in 3, and was off by 0.45 eV (55%) on average. One reference was measured in supercritical CO₂, and one is our slope through two measured rates. No barrier of a metal precursor, or on a nitride, was checked. As a rough test of energies, one molecule's ligand exchanges in r²SCAN+rVV10 released this share of a whole cycle's measured heat, which includes the film's condensation: 72% for Al₂O₃. These checks, and any counts of repeated searches, are from calculations in our DFT code, another code. On our DFT code's structures for 81 cases, VASP's barriers and energies differed from that code's by a mean 0.016 eV in r²SCAN+rVV10 (1.4% of their mean size), by 0.009 eV or less in HSE06-D3(BJ) and RPBE (under 1%), and by 0.031 eV in rev-vdW-DF2 (3%). In the 38 quickest of 64 cases that were repeated whole, r²SCAN+rVV10's values differed by a median 0.013 eV (1%). But three of those searches ended with another path or site, and had values up to fourfold, or 1.5 eV, apart. RPBE has no dispersion term, so can put a state that dispersion binds, as it does a large adsorbed molecule, far too high. The methods' agreement is therefore also counted without it."], "members": [{"member": "Br", "note": "Its own record lists a doubt. In its adsorbed state a bond of the surface's own has already changed. Its largest rise ends at a product far above its lowest.", "r²SCAN+rVV10": -3.0, "HSE06-D3(BJ)": -3.43, "rev-vdW-DF2": -2.58, "RPBE": -0.38}, {"member": "I", "note": "Its own record lists a doubt. In its adsorbed state a bond of the surface's own has already changed. Its adsorbed state lies past the path's highest saddle, and isn't the one in which the gas first binds.", "r²SCAN+rVV10": -2.85, "HSE06-D3(BJ)": -3.58, "rev-vdW-DF2": -2.48, "RPBE": -0.18}], "agreement": {"margin": 0.03, "all methods but RPBE": {"on_each_member's_sign": {"agree": 2, "disagree": 0}, "on_each_pair's_order": {"agree": 0, "disagree": 1}}, "all methods": {"on_each_member's_sign": {"agree": 2, "disagree": 0}, "on_each_pair's_order": {"agree": 0, "disagree": 1}}, "HSE06-D3(BJ) against r²SCAN+rVV10": {"on_each_member's_sign": {"agree": 2, "disagree": 0}, "on_each_pair's_order": {"agree": 0, "disagree": 1}, "mean_difference": -0.58, "mean_absolute_difference_as_percent_of_the_mean_size": 19.8, "mean_absolute_difference_in_changes_between_members_as_percent_of_their_mean_size": 200.0}, "rev-vdW-DF2 against r²SCAN+rVV10": {"on_each_member's_sign": {"agree": 2, "disagree": 0}, "on_each_pair's_order": {"agree": 1, "disagree": 0}, "mean_difference": 0.395, "mean_absolute_difference_as_percent_of_the_mean_size": 13.5, "mean_absolute_difference_in_changes_between_members_as_percent_of_their_mean_size": 33.3}, "RPBE against r²SCAN+rVV10": {"on_each_member's_sign": {"agree": 2, "disagree": 0}, "on_each_pair's_order": {"agree": 1, "disagree": 0}, "mean_difference": 2.65, "mean_absolute_difference_as_percent_of_the_mean_size": 90.4, "mean_absolute_difference_in_changes_between_members_as_percent_of_their_mean_size": 33.3}}}, {"quantity": "the reaction energy, in eV", "methods_and_checks": ["Plane-wave PAW DFT on slabs in VASP 6.6.1, with no zero-point terms. A learned potential proposed the structures, r²SCAN+rVV10 converged them, and any other method is a single point on those. This sort of step missed our check against measurements. Against 4 measured apparent activation energies, of silanes with silica's OH and of water with Al–CH₃, with zero-point terms added, r²SCAN+rVV10 was off by 0.27 eV on average (31% of their mean size), and too low in 2. On the same structures the error was 0.26 eV (30%) in HSE06-D3(BJ), 0.28 eV (33%) in rev-vdW-DF2, 0.48 eV (56%) in RPBE. Of 5 differences over 0.3 eV between those cases, r²SCAN+rVV10 had the right sign in 3, and was off by 0.45 eV (55%) on average. One reference was measured in supercritical CO₂, and one is our slope through two measured rates. No barrier of a metal precursor, or on a nitride, was checked. As a rough test of energies, one molecule's ligand exchanges in r²SCAN+rVV10 released this share of a whole cycle's measured heat, which includes the film's condensation: 72% for Al₂O₃. These checks, and any counts of repeated searches, are from calculations in our DFT code, another code. On our DFT code's structures for 81 cases, VASP's barriers and energies differed from that code's by a mean 0.016 eV in r²SCAN+rVV10 (1.4% of their mean size), by 0.009 eV or less in HSE06-D3(BJ) and RPBE (under 1%), and by 0.031 eV in rev-vdW-DF2 (3%). In the 38 quickest of 64 cases that were repeated whole, r²SCAN+rVV10's values differed by a median 0.013 eV (1%). But three of those searches ended with another path or site, and had values up to fourfold, or 1.5 eV, apart. RPBE has no dispersion term, so can put a state that dispersion binds, as it does a large adsorbed molecule, far too high. The methods' agreement is therefore also counted without it."], "members": [{"member": "Br", "note": "Its own record lists a doubt. Its largest rise ends at a product far above its lowest.", "r²SCAN+rVV10": -1.8, "HSE06-D3(BJ)": -2.12, "rev-vdW-DF2": -1.51, "RPBE": -0.11}, {"member": "I", "note": "Its own record lists a doubt.", "r²SCAN+rVV10": -1.97, "HSE06-D3(BJ)": -2.46, "rev-vdW-DF2": -1.69, "RPBE": -0.2}], "agreement": {"margin": 0.03, "all methods but RPBE": {"on_each_member's_sign": {"agree": 2, "disagree": 0}, "on_each_pair's_order": {"agree": 1, "disagree": 0}}, "all methods": {"on_each_member's_sign": {"agree": 2, "disagree": 0}, "on_each_pair's_order": {"agree": 1, "disagree": 0}}, "HSE06-D3(BJ) against r²SCAN+rVV10": {"on_each_member's_sign": {"agree": 2, "disagree": 0}, "on_each_pair's_order": {"agree": 1, "disagree": 0}, "mean_difference": -0.405, "mean_absolute_difference_as_percent_of_the_mean_size": 21.5, "mean_absolute_difference_in_changes_between_members_as_percent_of_their_mean_size": 100.0}, "rev-vdW-DF2 against r²SCAN+rVV10": {"on_each_member's_sign": {"agree": 2, "disagree": 0}, "on_each_pair's_order": {"agree": 1, "disagree": 0}, "mean_difference": 0.285, "mean_absolute_difference_as_percent_of_the_mean_size": 15.1, "mean_absolute_difference_in_changes_between_members_as_percent_of_their_mean_size": 5.9}, "RPBE against r²SCAN+rVV10": {"on_each_member's_sign": {"agree": 2, "disagree": 0}, "on_each_pair's_order": {"agree": 1, "disagree": 0}, "mean_difference": 1.73, "mean_absolute_difference_as_percent_of_the_mean_size": 91.8, "mean_absolute_difference_in_changes_between_members_as_percent_of_their_mean_size": 47.1}}}]}